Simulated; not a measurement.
{"formula": "YCuOSe", "space_group": "P4/nmm", "property": "Seebeck coefficient against doping and temperature", "of": {"carriers": "holes"}, "method": {"name": "Boltzmann equation at a constant relaxation time, on r²SCAN's bands with spin–orbit coupling", "program": "The DFT code and BoltzTraP2 26.3.1", "known_error": "In our only tests with gaps over 1 eV in r²SCAN, on three oxides and TiCoSb, whose gaps reach 2.2 eV, it fell short of all 14 measured coefficients, typically by a third. Our checks add no k-points between the lines that a note describes, so a value can occasionally be off by several times what they show, above all where many bands cross near an edge, as in a supercell."}, "notes": ["Each mass is that of one parabolic band with as many holes and the same conductivity or Seebeck coefficient.", "The values without an axis are for grains of all orientations side by side.", "While one sign of carrier conducts, the coefficient depends on how the relaxation time changes with energy, and not on its length. The second set of values has scattering in proportion to the density of states, which in doped crystals missed measurements by more, nearly always falling short, and sometimes had the wrong sign.", "The highest power factor is sought among the dopings of 10¹⁷ to 10²¹ per cm³ that give the coefficient the carriers' own sign, and leave the Fermi level within 0.5 eV of the gap.", "Doping only moves the Fermi level in the static crystal's bands, which is crude at 10²¹ per cm³. Phonon drag and polarons are left out, and whether the crystal can be so doped or so heated isn't calculated.", "The remaining notes are on the crystal's structure and ground state.", "r²SCAN puts Cu's and Ag's filled d levels too high, so such a compound's gap is typically 0.6 to 1.1 eV too narrow, and can close."], "values": {"net_doping_per_cm3": [1e+18, 1e+19, 1e+20, 1e+21], "seebeck_coefficient_microvolt_per_K": {"300 K": [554, 361, 195, 72], "600 K": [683, 486, 294, 126], "900 K": [742, 544, 347, 164]}, "seebeck_coefficient_with_scattering_by_density_of_states_microvolt_per_K": {"300 K": [437, 244, 92, 31], "600 K": [575, 379, 195, 71], "900 K": [654, 457, 264, 108]}, "seebeck_coefficient_by_axis_microvolt_per_K": {"a": {"300 K": [557, 364, 198, 75], "600 K": [687, 490, 298, 128], "900 K": [744, 546, 349, 164]}, "c": {"300 K": [532, 338, 163, 23], "600 K": [638, 440, 248, 93], "900 K": [711, 514, 319, 157]}}, "conductivity_over_relaxation_time_1e18_per_ohm_m_s": {"300 K": [0.027, 0.27, 2.5, 19], "600 K": [0.021, 0.21, 2.0, 17], "900 K": [0.018, 0.18, 1.7, 15]}, "conductivity_over_relaxation_time_by_axis_1e18_per_ohm_m_s": {"a": {"300 K": [0.036, 0.36, 3.3, 27], "600 K": [0.029, 0.29, 2.8, 24], "900 K": [0.025, 0.25, 2.4, 22]}, "c": {"300 K": [0.0089, 0.088, 0.76, 3.2], "600 K": [0.0052, 0.051, 0.48, 2.8], "900 K": [0.0036, 0.036, 0.34, 2.6]}}, "undoped_seebeck_coefficient_microvolt_per_K": {"900 K": -593}, "undoped_seebeck_coefficient_with_scattering_by_density_of_states_microvolt_per_K": {"900 K": -948}, "undoped_seebeck_coefficient_by_axis_microvolt_per_K": {"a": {"900 K": -532}, "c": {"900 K": -872}}, "undoped_conductivity_over_relaxation_time_1e18_per_ohm_m_s": {"900 K": 0.00015}, "undoped_conductivity_over_relaxation_time_by_axis_1e18_per_ohm_m_s": {"a": {"900 K": 0.00018}, "c": {"900 K": 7.9e-05}}, "undoped_carriers_of_each_sign_per_cm3": {"900 K": 1600000000000000.0}, "fermi_level_below_the_valence_band_top_eV": {"300 K": [-0.09, -0.03, 0.04, 0.16], "600 K": [-0.26, -0.14, -0.02, 0.14], "900 K": [-0.46, -0.28, -0.1, 0.11]}, "conductivity_mass_in_electron_masses": {"300 K": [1.0, 1.0, 1.1, 1.5], "600 K": [1.3, 1.3, 1.4, 1.6], "900 K": [1.6, 1.6, 1.6, 1.8]}, "seebeck_mass_in_electron_masses": {"300 K": [1.6, 1.6, 2.0, 2.5], "600 K": [2.2, 2.2, 2.2, 2.4], "900 K": [2.3, 2.3, 2.3, 2.3]}, "highest_power_factor_over_relaxation_time_1e10_W_per_m_K2_s": {"300 K": 12, "600 K": 28, "900 K": 41}, "doping_at_that_power_factor_per_cm3": {"300 K": 4e+20, "600 K": 7e+20, "900 K": 1e+21}, "seebeck_coefficient_at_that_power_factor_microvolt_per_K": {"300 K": 120, "600 K": 154, "900 K": 166}, "gap_of_these_bands_eV": 1.71}, "structure": {"origin_choice": 2, "cell": {"a": 3.872, "c": 8.737}, "sites": [["Y", "2c", 0.25, 0.25, 0.3723], ["Cu", "2a", 0.75, 0.25, 0], ["O", "2b", 0.75, 0.25, 0.5], ["Se", "2c", 0.25, 0.25, 0.8185]], "relaxed_in": "r²SCAN", "starting_structure": "a calculated one from the Materials Cloud three-dimensional crystals database, as copied in the data set Massive Atomic Diversity"}, "ground_state": {"method": "r²SCAN", "program": "dft", "energy_above_hull_meV_per_atom": 13, "magnetic_order": "none"}, "notes_on_the_results": {"notes": ["The bands have a gap of 1.71 eV, against a gap of 1.77 eV without spin–orbit coupling.", "Within 0.3 eV of their top, the valence bands have maxima at Γ (one valley) and at Γ (one valley, 0.10 eV lower).", "The sums count the calculated bands' states within 1.2 eV of the band edges, with BoltzTraP2's limit on the Fermi function's argument (fd._FD_XMAX) set to 60. For the second set, our script finds the mean squared velocity at each energy in bins of 0.005 meV, on up to eight randomly shifted k-meshes.", "BoltzTraP2 interpolated the bands from 307 k-points that symmetry leaves distinct, and misses further points near the edges by about 1 meV. The crystal's lattice planes lie up to 8.7 Å apart, so each k-point near a band edge was put on a line of 12 across the zone, at right angles to those planes. As a check, the sums were repeated with lines of half as many, and with a Fourier series that is smoother from one line to the next, each time with other random shifts. That changes the given tables of Seebeck coefficients and conductivities by 1% or less, with a coefficient's size taken as at least 86 μV/K and at most 500.", "The undoped values hang on the gap, and the coefficient above all on the assumption that electrons and holes have the same relaxation time. At 900 K they hold only for a perfect crystal, since a real one's defects can outnumber so few carriers. At 300 and 600 K so few carriers cross the gap that they aren't given."]}, "run_times": {"this_property": ["r²SCAN+SOC single point with band energies, 3 runs (8 atoms, 72 k-points): from 10 s (bands at 40 k-points) to 11 s (bands at 46 k-points) on 16 vCPUs (AMD EPYC), summing to 32 s.", "r²SCAN+SOC single point with band energies (8 atoms, 72 k-points, bands at 197 k-points): 3.2 min on 4 vCPUs (Intel Xeon).", "BoltzTraP2, band interpolation and Boltzmann transport, 3 runs (8 atoms, 6 bands): from 10 s to 12 s (both of those: 307 irreducible k-points) on 4 vCPUs (AMD EPYC), summing to 33 s.", "BoltzTraP2, band interpolation and search for valleys (8 atoms, 6 bands, 116 irreducible k-points): 2 s on 4 vCPUs (Intel Xeon).", "Together these used 24 vCPU-minutes."]}}